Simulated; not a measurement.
{"material": "β-AlGaO₃/β-Al₀.₂₅In₀.₂₅Ga₁.₅O₃ on β-Ga₂O₃(010)", "family": "junctions of β-Ga₂O₃'s alloys", "design": {"substrate": "beta-Ga2O3", "face": "010", "first": "beta-AlGaO3", "second": "beta-Al0.25In0.25Ga1.5O3"}, "junction": "β-AlGaO₃/β-Al₀.₂₅In₀.₂₅Ga₁.₅O₃ on β-Ga₂O₃(010)", "structure": "β-gallia", "substrate": "β-Ga₂O₃", "face": "(010)", "method": {"program": "dft", "version": "0.2.0 for most permittivities and relaxations of superlattices", "settings": "PAW at 520 eV. Each layer is relaxed in r²SCAN as a strained bulk crystal. Its band edges are those of a dielectric-dependent hybrid, which is PBE0 with its share of exact exchange set once to the inverse of the layer's electronic permittivity in r²SCAN. r²SCAN adds the shifts from a finer k-mesh and from spin–orbit coupling. The potentials at the atoms of an r²SCAN superlattice line up the two layers, whose middles are held while the interfaces relax, and the barriers are the mean of its two interfaces'."}, "check_against_measurements": {"summary": "The barrier for electrons was compared with 10 measured junctions of β-(Al,Ga)₂O₃ on β-Ga₂O₃ (Bhuiyan et al., 2020, 2021 and 2023; Wakabayashi et al., 2018), each a valence offset from photoemission plus measured gaps, with up to 52% Al, which was rounded to eighths. Its mean error was 0.07 eV in a value and 0.12 eV in a change between two junctions, but nine of the ten come from one laboratory and are uncertain by 0.15 to 0.2 eV, and four are on (100), which isn't offered here since its calculated value depends by up to 0.2 eV on where the alloy's cell is cut. The barrier for holes, on which the type of alignment rests, failed its check, and the face's effect, alloys with In or more Al, other substrates and the gaps are unchecked.", "properties": {"barrier for electrons": {"bar": "met", "least_change_taken_as_resolved": "0.2 eV"}}, "failed": {"barrier for holes": "an error in a change of 0.133 eV, against a bar of 0.06 and 0.125 for predicting no change"}}, "warnings": "An alloy is one small ordered cell, the interfaces are undoped, and the atoms don't vibrate. Whether a layer could be grown, or would relax its strain, separate or take another structure, is untested.", "definitions": "The barrier for electrons is the second layer's conduction edge less the first's, and that for holes is the first's valence edge less the second's. Of the four methods, the last is the result, and the only one that the check against measurements speaks of. The substrate only sets the lattice in the plane. Strain is positive under tension, against a lattice that in an alloy is interpolated linearly between calculated ones.", "barriers_from_the_first_layer_into_the_second_eV": {"r²SCAN": {"electrons": -1.011, "holes": 0.24}, "HSE06": {"electrons": -0.994, "holes": 0.196}, "dielectric-dependent hybrid": {"electrons": -1.103, "holes": 0.003}, "that hybrid with spin–orbit coupling": {"electrons": -1.102, "holes": 0.003}}, "calculated_alignment": "between straddling and staggered, as one barrier is under 0.1 eV", "layers": [{"material": "β-AlGaO₃", "is_an_ordered_model_of_an_alloy": true, "strains_along_the_cell_vectors_in_the_plane_percent": [1.66, 1.85], "principal_strains_in_the_plane_percent": [1.64, 1.93], "strain_along_the_growth_percent": -1.58, "mean_bonds_A": {"Al–O": 1.942, "Ga–O in tetrahedra": 1.854}, "electronic_permittivity_r2scan": 3.37, "share_of_exact_exchange": 0.297, "orbitals_of_the_edges_r2scan": {"valence": {"O 2p": 0.981, "Ga 4p": 0.008}, "conduction": {"O 2s": 0.3, "O 2p": 0.061, "Al 3s": 0.198, "Ga 4s": 0.422, "Ga 4p": 0.018}}, "gap_eV": {"r²SCAN": 3.737, "HSE06": 4.881, "dielectric-dependent hybrid": 6.115, "that hybrid with spin–orbit coupling": 6.116}, "structure_before_relaxing_A": {"symbols": ["O", "O", "O", "O", "O", "O", "O", "O", "O", "O", "O", "O", "Al", "Al", "Al", "Al", "Ga", "Ga", "Ga", "Ga"], "cell": [[5.809, 0.0, 0.0], [-2.925066, 11.899769, 0.0], [0.0, 0.0, 2.942612]], "positions": [[0.156354, 1.963462, 0.0], [2.764431, 2.05866, 0.0], [0.04208, 5.902285, 0.0], [2.841854, 5.997484, 0.0], [0.119503, 9.841109, 0.0], [2.72758, 9.936307, 0.0], [4.304387, 0.047599, 1.471306], [1.582036, 3.891225, 1.471306], [4.190113, 3.986423, 1.471306], [-1.306179, 7.913346, 1.471306], [1.301898, 8.008545, 1.471306], [-1.420453, 11.85217, 1.471306], [2.990452, 4.045922, 0.0], [-0.106518, 7.853848, 0.0], [1.356015, 1.903963, 1.471306], [1.527919, 9.995806, 1.471306], [4.354899, 1.070979, 0.0], [-1.470965, 10.82879, 0.0], [-0.008432, 4.878905, 1.471306], [2.892366, 7.020864, 1.471306]]}, "structure_after_relaxing_A": {"symbols": ["O", "O", "O", "O", "O", "O", "O", "O", "O", "O", "O", "O", "Al", "Al", "Al", "Al", "Ga", "Ga", "Ga", "Ga"], "cell": [[5.809, 0.0, 0.0], [-2.925066, 11.899769, 0.0], [0.0, 0.0, 2.927117]], "positions": [[0.203395, 1.934882, 0.0], [2.757639, 2.091436, -0.0], [0.047462, 5.9645, 0.0], [2.836473, 5.935269, 0.0], [0.126295, 9.808333, 0.0], [2.680539, 9.964887, 0.0], [4.299005, -0.014615, 1.463558], [1.588828, 3.858448, 1.463558], [4.143072, 4.015002, 1.463558], [-1.259138, 7.884767, 1.463558], [1.295106, 8.041321, 1.463558], [-1.415071, 11.914385, 1.463558], [2.954693, 4.054115, 0.0], [-0.070759, 7.845654, -0.0], [1.391774, 1.89577, 1.463558], [1.49216, 10.003999, 1.463558], [4.36664, 1.090225, 0.0], [-1.482705, 10.809544, 0.0], [-0.020172, 4.85966, 1.463558], [2.904107, 7.040109, 1.463558]]}}, {"material": "β-Al₀.₂₅In₀.₂₅Ga₁.₅O₃", "is_an_ordered_model_of_an_alloy": true, "strains_along_the_cell_vectors_in_the_plane_percent": [-0.5, -1.02], "principal_strains_in_the_plane_percent": [-1.34, -0.37], "strain_along_the_growth_percent": 0.46, "mean_bonds_A": {"In–O": 2.131, "Ga–O": 2.003, "Al–O": 1.948, "Ga–O in tetrahedra": 1.842}, "electronic_permittivity_r2scan": 3.69, "share_of_exact_exchange": 0.271, "orbitals_of_the_edges_r2scan": {"valence": {"O 2p": 0.985, "Ga 3d": 0.011}, "conduction": {"O 2s": 0.306, "O 2p": 0.038, "In 5s": 0.12, "Ga 4s": 0.487, "Ga 4p": 0.011, "Al 3s": 0.038}}, "gap_eV": {"r²SCAN": 2.966, "HSE06": 4.083, "dielectric-dependent hybrid": 5.015, "that hybrid with spin–orbit coupling": 5.016}, "structure_before_relaxing_A": {"symbols": ["O", "O", "O", "O", "O", "O", "O", "O", "O", "O", "O", "O", "In", "Ga", "Ga", "Al", "Ga", "Ga", "Ga", "Ga"], "cell": [[5.809, 0.0, 0.0], [-2.925066, 11.899769, 0.0], [0.0, 0.0, 3.08582]], "positions": [[0.156354, 1.963462, 0.0], [2.764431, 2.05866, 0.0], [0.04208, 5.902285, 0.0], [2.841854, 5.997484, 0.0], [0.119503, 9.841109, 0.0], [2.72758, 9.936307, 0.0], [4.304387, 0.047599, 1.54291], [1.582036, 3.891225, 1.54291], [4.190113, 3.986423, 1.54291], [-1.306179, 7.913346, 1.54291], [1.301898, 8.008545, 1.54291], [-1.420453, 11.85217, 1.54291], [2.990452, 4.045922, 0.0], [-0.106518, 7.853848, 0.0], [1.356015, 1.903963, 1.54291], [1.527919, 9.995806, 1.54291], [4.354899, 1.070979, 0.0], [-1.470965, 10.82879, 0.0], [-0.008432, 4.878905, 1.54291], [2.892366, 7.020864, 1.54291]]}, "structure_after_relaxing_A": {"symbols": ["O", "O", "O", "O", "O", "O", "O", "O", "O", "O", "O", "O", "In", "Ga", "Ga", "Al", "Ga", "Ga", "Ga", "Ga"], "cell": [[5.809, 0.0, 0.0], [-2.925066, 11.899769, 0.0], [0.0, 0.0, 3.084163]], "positions": [[0.108369, 1.820526, 0.0], [2.705071, 1.898684, 0.0], [0.097661, 5.990014, 0.0], [2.887297, 6.192791, 0.0], [0.155158, 9.88106, 0.0], [2.656668, 9.942785, 0.0], [4.295977, -0.058725, 1.542082], [1.487696, 3.821811, 1.542082], [4.365185, 3.966412, 1.542082], [-1.253187, 8.006634, 1.542082], [1.317648, 8.125497, 1.542082], [-1.466552, 11.758752, 1.542082], [2.988538, 4.06399, 0.0], [-0.062183, 7.920304, 0.0], [1.283253, 1.776055, 1.542082], [1.506962, 10.015277, 1.542082], [4.30332, 0.946083, 0.0], [-1.503131, 10.758053, 0.0], [0.044103, 4.976214, 1.542082], [2.921489, 7.195474, 1.542082]]}}], "superlattice": {"thicknesses_A": {"β-Al₀.₂₅In₀.₂₅Ga₁.₅O₃": 10.8, "β-AlGaO₃": 10.2}, "atoms_held": [2, 5, 9, 12, 16, 19, 22, 25, 29, 32, 36, 39, 44, 47, 50, 53, 58, 61, 64, 67, 71, 74, 78, 81, 85, 88, 93, 96, 100, 103, 107, 110, 113, 116, 121, 124, 127, 130, 135, 138], "structure_before_relaxing_A": {"symbols": ["O", "O", "O", "O", "O", "O", "O", "O", "O", "O", "O", "O", "O", "O", "O", "O", "O", "O", "O", "O", "O", "O", "O", "O", "O", "O", "O", "O", "O", "O", "O", "O", "O", "O", "O", "O", "O", "O", "O", "O", "O", "O", "In", "In", "In", "In", "Ga", "Ga", "Ga", "Ga", "Ga", "Ga", "Al", "Al", "Al", "Al", "Ga", "Ga", "Ga", "Ga", "Ga", "Ga", "Ga", "Ga", "Ga", "Ga", "Ga", "Ga", "Ga", "Ga", "O", "O", "O", "O", "O", "O", "O", "O", "O", "O", "O", "O", "O", "O", "O", "O", "O", "O", "O", "O", "O", "O", "O", "O", "O", "O", "O", "O", "O", "O", "O", "O", "O", "O", "O", "O", "O", "O", "O", "O", "O", "O", "Al", "Al", "Al", "Al", "Al", "Al", "Al", "Al", "Al", "Al", "Al", "Al", "Al", "Al", "Ga", "Ga", "Ga", "Ga", "Ga", "Ga", "Ga", "Ga", "Ga", "Ga", "Ga", "Ga", "Ga", "Ga"], "cell": [[5.809, 0.0, 0.0], [-2.925066, 11.899769, 0.0], [0.0, 0.0, 21.03948]], "positions": [[0.108369, 1.820526, -0.0], [0.108369, 1.820526, 3.084163], [0.108369, 1.820526, 6.168326], [0.108369, 1.820526, 9.252489], [2.705071, 1.898684, 3.084163], [2.705071, 1.898684, 6.168326], [2.705071, 1.898684, 9.252489], [0.097661, 5.990014, -0.0], [0.097661, 5.990014, 3.084163], [0.097661, 5.990014, 6.168326], [0.097661, 5.990014, 9.252489], [2.887297, 6.192791, 3.084163], [2.887297, 6.192791, 6.168326], [2.887297, 6.192791, 9.252489], [0.155158, 9.88106, -0.0], [0.155158, 9.88106, 3.084163], [0.155158, 9.88106, 6.168326], [0.155158, 9.88106, 9.252489], [2.656668, 9.942785, 3.084163], [2.656668, 9.942785, 6.168326], [2.656668, 9.942785, 9.252489], [1.370911, 11.841044, 1.542082], [1.370911, 11.841044, 4.626245], [1.370911, 11.841044, 7.710408], [1.487696, 3.821811, 1.542082], [1.487696, 3.821811, 4.626245], [1.487696, 3.821811, 7.710408], [1.487696, 3.821811, 10.794571], [4.365185, 3.966412, 1.542082], [4.365185, 3.966412, 4.626245], [4.365185, 3.966412, 7.710408], [-1.253187, 8.006634, 1.542082], [-1.253187, 8.006634, 4.626245], [-1.253187, 8.006634, 7.710408], [-1.253187, 8.006634, 10.794571], [1.317648, 8.125497, 1.542082], [1.317648, 8.125497, 4.626245], [1.317648, 8.125497, 7.710408], [-1.466552, 11.758752, 1.542082], [-1.466552, 11.758752, 4.626245], [-1.466552, 11.758752, 7.710408], [-1.466552, 11.758752, 10.794571], [2.988538, 4.06399, -0.0], [2.988538, 4.06399, 3.084163], [2.988538, 4.06399, 6.168326], [2.988538, 4.06399, 9.252489], [-0.062183, 7.920304, 3.084163], [-0.062183, 7.920304, 6.168326], [-0.062183, 7.920304, 9.252489], [1.283253, 1.776055, 1.542082], [1.283253, 1.776055, 4.626245], [1.283253, 1.776055, 7.710408], [1.506962, 10.015277, 1.542082], [1.506962, 10.015277, 4.626245], [1.506962, 10.015277, 7.710408], [1.506962, 10.015277, 10.794571], [4.30332, 0.946083, -0.0], [4.30332, 0.946083, 3.084163], [4.30332, 0.946083, 6.168326], [4.30332, 0.946083, 9.252489], [-1.503131, 10.758053, 3.084163], [-1.503131, 10.758053, 6.168326], [-1.503131, 10.758053, 9.252489], [0.044103, 4.976214, 1.542082], [0.044103, 4.976214, 4.626245], [0.044103, 4.976214, 7.710408], [2.921489, 7.195474, 1.542082], [2.921489, 7.195474, 4.626245], [2.921489, 7.195474, 7.710408], [2.921489, 7.195474, 10.794571], [0.203395, 1.934882, 12.258129], [0.203395, 1.934882, 15.185246], [0.203395, 1.934882, 18.112363], [2.757639, 2.091436, 12.258129], [2.757639, 2.091436, 15.185246], [2.757639, 2.091436, 18.112363], [2.757639, 2.091436, 0.0], [0.047462, 5.9645, 12.258129], [0.047462, 5.9645, 15.185246], [0.047462, 5.9645, 18.112363], [2.836473, 5.935269, 12.258129], [2.836473, 5.935269, 15.185246], [2.836473, 5.935269, 18.112363], [2.836473, 5.935269, 0.0], [0.126295, 9.808333, 12.258129], [0.126295, 9.808333, 15.185246], [0.126295, 9.808333, 18.112363], [2.680539, 9.964887, 12.258129], [2.680539, 9.964887, 15.185246], [2.680539, 9.964887, 18.112363], [2.680539, 9.964887, 0.0], [1.373939, 11.885154, 10.79457], [1.373939, 11.885154, 13.721687], [1.373939, 11.885154, 16.648804], [1.373939, 11.885154, 19.575921], [1.588828, 3.858448, 13.721687], [1.588828, 3.858448, 16.648804], [1.588828, 3.858448, 19.575921], [4.143072, 4.015002, 10.79457], [4.143072, 4.015002, 13.721687], [4.143072, 4.015002, 16.648804], [4.143072, 4.015002, 19.575921], [-1.259138, 7.884767, 13.721687], [-1.259138, 7.884767, 16.648804], [-1.259138, 7.884767, 19.575921], [1.295106, 8.041321, 10.79457], [1.295106, 8.041321, 13.721687], [1.295106, 8.041321, 16.648804], [1.295106, 8.041321, 19.575921], [1.509995, 0.014616, 13.721687], [1.509995, 0.014616, 16.648804], [1.509995, 0.014616, 19.575921], [2.954693, 4.054115, 12.258129], [2.954693, 4.054115, 15.185246], [2.954693, 4.054115, 18.112363], [-0.070759, 7.845654, 12.258129], [-0.070759, 7.845654, 15.185246], [-0.070759, 7.845654, 18.112363], [-0.070759, 7.845654, 0.0], [1.391774, 1.89577, 10.79457], [1.391774, 1.89577, 13.721687], [1.391774, 1.89577, 16.648804], [1.391774, 1.89577, 19.575921], [1.49216, 10.003999, 13.721687], [1.49216, 10.003999, 16.648804], [1.49216, 10.003999, 19.575921], [4.36664, 1.090225, 12.258129], [4.36664, 1.090225, 15.185246], [4.36664, 1.090225, 18.112363], [-1.482705, 10.809544, 12.258129], [-1.482705, 10.809544, 15.185246], [-1.482705, 10.809544, 18.112363], [-1.482705, 10.809544, 0.0], [-0.020172, 4.85966, 10.79457], [-0.020172, 4.85966, 13.721687], [-0.020172, 4.85966, 16.648804], [-0.020172, 4.85966, 19.575921], [2.904107, 7.040109, 13.721687], [2.904107, 7.040109, 16.648804], [2.904107, 7.040109, 19.575921]]}, "structure_after_relaxing_A": {"symbols": ["O", "O", "O", "O", "O", "O", "O", "O", "O", "O", "O", "O", "O", "O", "O", "O", "O", "O", "O", "O", "O", "O", "O", "O", "O", "O", "O", "O", "O", "O", "O", "O", "O", "O", "O", "O", "O", "O", "O", "O", "O", "O", "In", "In", "In", "In", "Ga", "Ga", "Ga", "Ga", "Ga", "Ga", "Al", "Al", "Al", "Al", "Ga", "Ga", "Ga", "Ga", "Ga", "Ga", "Ga", "Ga", "Ga", "Ga", "Ga", "Ga", "Ga", "Ga", "O", "O", "O", "O", "O", "O", "O", "O", "O", "O", "O", "O", "O", "O", "O", "O", "O", "O", "O", "O", "O", "O", "O", "O", "O", "O", "O", "O", "O", "O", "O", "O", "O", "O", "O", "O", "O", "O", "O", "O", "O", "O", "Al", "Al", "Al", "Al", "Al", "Al", "Al", "Al", "Al", "Al", "Al", "Al", "Al", "Al", "Ga", "Ga", "Ga", "Ga", "Ga", "Ga", "Ga", "Ga", "Ga", "Ga", "Ga", "Ga", "Ga", "Ga"], "cell": [[5.809, 0.0, 0.0], [-2.925066, 11.899769, 0.0], [0.0, 0.0, 21.03948]], "positions": [[0.141732, 1.873588, -0.017581], [0.104268, 1.832487, 3.091783], [0.108369, 1.820526, 6.168326], [0.145545, 1.868054, 9.304849], [2.70333, 1.9097, 3.094724], [2.705071, 1.898684, 6.168326], [2.707659, 1.918017, 9.295578], [0.069277, 6.0013, 0.027593], [0.099923, 5.992741, 3.093955], [0.097661, 5.990014, 6.168326], [0.064132, 5.93148, 9.261069], [2.895383, 6.199526, 3.092615], [2.887297, 6.192791, 6.168326], [2.867748, 6.176227, 9.207639], [0.134202, 9.826507, 0.032796], [0.153925, 9.878856, 3.084179], [0.155158, 9.88106, 6.168326], [0.145496, 9.867507, 9.257215], [2.659132, 9.925406, 3.088593], [2.656668, 9.942785, 6.168326], [2.666336, 9.950303, 9.234292], [1.371139, 11.849925, 1.563832], [1.370911, 11.841044, 4.626245], [1.377079, 11.853765, 7.717226], [1.496058, 3.829593, 1.546917], [1.487696, 3.821811, 4.626245], [1.498952, 3.818409, 7.723971], [1.538048, 3.812864, 10.888371], [4.382535, 3.942998, 1.539218], [4.365185, 3.966412, 4.626245], [4.359934, 3.940008, 7.730956], [-1.2202, 7.983793, 1.505729], [-1.253187, 8.006634, 4.626245], [-1.250191, 7.998153, 7.71318], [-1.260853, 7.936201, 10.816167], [1.297674, 8.112959, 1.515822], [1.317648, 8.125497, 4.626245], [1.310016, 8.125021, 7.714417], [-1.462536, 11.78282, 1.572338], [-1.466552, 11.758752, 4.626245], [-1.463181, 11.779729, 7.699918], [-1.443221, 11.860782, 10.740546], [3.006696, 4.07537, -0.008339], [2.994605, 4.073703, 3.079389], [2.988538, 4.06399, 6.168326], [3.002125, 4.073369, 9.300261], [-0.067039, 7.916818, 3.077328], [-0.062183, 7.920304, 6.168326], [-0.080035, 7.882741, 9.265791], [1.283362, 1.802615, 1.554144], [1.283253, 1.776055, 4.626245], [1.283238, 1.798595, 7.71804], [1.493762, 10.011606, 1.561853], [1.506962, 10.015277, 4.626245], [1.504654, 10.016791, 7.710177], [1.498062, 10.00901, 10.748263], [4.332617, 0.990391, 0.050345], [4.29949, 0.960979, 3.099101], [4.30332, 0.946083, 6.168326], [4.332626, 0.98707, 9.241014], [-1.506786, 10.757743, 3.093066], [-1.503131, 10.758053, 6.168326], [-1.497286, 10.788785, 9.242614], [0.049377, 4.981444, 1.554857], [0.044103, 4.976214, 4.626245], [0.041089, 4.95699, 7.700879], [2.929672, 7.225815, 1.569475], [2.921489, 7.195474, 4.626245], [2.916738, 7.205459, 7.696091], [2.907309, 7.112632, 10.77874], [0.206861, 1.869919, 12.24993], [0.203395, 1.934882, 15.185246], [0.204363, 1.879161, 18.103278], [2.754935, 2.063372, 12.256568], [2.757639, 2.091436, 15.185246], [2.752142, 2.069574, 18.110548], [2.707194, 1.921906, -0.000654], [0.070716, 6.005869, 12.256247], [0.047462, 5.9645, 15.185246], [0.075025, 6.009687, 18.088326], [2.83715, 5.948836, 12.215564], [2.836473, 5.935269, 15.185246], [2.843719, 5.964547, 18.146442], [2.864378, 6.16685, 0.08616], [0.127054, 9.817407, 12.256], [0.126295, 9.808333, 15.185246], [0.127206, 9.814244, 18.10227], [2.674574, 9.963685, 12.234987], [2.680539, 9.964887, 15.185246], [2.67925, 9.94815, 18.120644], [2.663244, 9.950896, 0.056772], [1.369576, 11.857838, 10.758525], [1.375498, 11.883569, 13.717155], [1.373939, 11.885154, 16.648804], [1.364953, 11.852054, 19.582829], [1.586332, 3.858721, 13.723284], [1.588828, 3.858448, 16.648804], [1.536666, 3.827899, 19.458562], [4.248301, 3.990923, 10.972684], [4.143862, 4.02882, 13.748761], [4.143072, 4.015002, 16.648804], [4.26362, 4.001665, 19.381256], [-1.261224, 7.884746, 13.722512], [-1.259138, 7.884767, 16.648804], [-1.227757, 7.929971, 19.584503], [1.305596, 8.0831, 10.803114], [1.299764, 8.046598, 13.72143], [1.295106, 8.041321, 16.648804], [1.29328, 8.075316, 19.586733], [1.511859, -0.002745, 13.710073], [1.509995, 0.014616, 16.648804], [1.484147, -0.038889, 19.602574], [2.952257, 4.038851, 12.307136], [2.954693, 4.054115, 15.185246], [2.952003, 4.053427, 18.064667], [-0.0603, 7.877996, 12.26682], [-0.070759, 7.845654, 15.185246], [-0.062222, 7.87319, 18.10289], [-0.047772, 7.899433, 0.022527], [1.356431, 1.829154, 10.769394], [1.387489, 1.87176, 13.713305], [1.391774, 1.89577, 16.648804], [1.358382, 1.832925, 19.571574], [1.49463, 10.01094, 13.714633], [1.49216, 10.003999, 16.648804], [1.491338, 10.003974, 19.596265], [4.357574, 1.064599, 12.230791], [4.36664, 1.090225, 15.185246], [4.356044, 1.075462, 18.124644], [-1.487069, 10.797668, 12.236186], [-1.482705, 10.809544, 15.185246], [-1.488242, 10.800722, 18.110794], [-1.493169, 10.771318, 0.045017], [0.016946, 4.896708, 10.799992], [-0.020628, 4.875835, 13.709756], [-0.020172, 4.85966, 16.648804], [0.023284, 4.924847, 19.555109], [2.903761, 7.033851, 13.707728], [2.904107, 7.040109, 16.648804], [2.92323, 7.13362, 19.577477]]}}, "run_times": ["r²SCAN relaxation of a strained layer in the DFT code (20 atoms): 23 s on 16 vCPUs (AMD EPYC).", "r²SCAN bands and permittivity of a strained layer in the DFT code (20 atoms): 193 s on 16 vCPUs (AMD EPYC).", "r²SCAN, HSE06, dielectric-dependent hybrid and spin–orbit levels of a strained layer in the DFT code (20 atoms): 45 s on 16 vCPUs (AMD EPYC).", "r²SCAN relaxation of a strained layer in the DFT code (20 atoms): 48 s on 16 vCPUs (AMD EPYC).", "r²SCAN bands and permittivity of a strained layer in the DFT code (20 atoms): 122 s on 16 vCPUs (AMD EPYC).", "r²SCAN, HSE06, dielectric-dependent hybrid and spin–orbit levels of a strained layer in the DFT code (20 atoms): 103 s on 16 vCPUs (AMD EPYC).", "r²SCAN relaxation of the superlattice (140 atoms): 119 s on 16 vCPUs (AMD EPYC)."]}